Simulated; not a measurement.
{"formula": "AgMgVO4", "space_group": "I-4", "property": "electronic permittivity and Born charges", "method": {"name": "HSE06 perturbation theory, with the ions held, on the structure from r²SCAN", "program": "dft", "known_error": "In our tests of HSE06 on 19 crystals without moments, the electronic permittivity was typically 2% from the measured one, and at worst 35% too low."}, "notes": ["The indices and the reflectance, at normal incidence, hold well below the gap and above the vibrations, and the polarisability is by Clausius and Mossotti's relation. A single permittivity is a mean over directions, and the single index and the reflectance follow from the mean electronic permittivity. The principal indices are listed lowest first, and the birefringence is their spread.", "Tensors have x along a and y in the plane of a and b, and a Born tensor is that of the atom at its site's listed position, with a row for each direction of the field.", "The structure's stability wasn't tested in HSE06.", "The remaining notes are on the crystal's structure and ground state.", "r²SCAN puts Cu's and Ag's filled d levels too high, so such a compound's gap is typically 0.8 to 1.5 eV too narrow, and can close."], "caution": "The crystal's structure or ground state is in some doubt; see the notes after the results.", "structure": {"cell": {"a": 5.138, "c": 8.189}, "sites": [["Ag", "2a", 0, 0, 0], ["Mg", "2b", 0, 0, 0.5], ["V", "2c", 0, 0.5, 0.25], ["O", "8g", 0.157, 0.2772, 0.3706]], "relaxed_in": "r²SCAN", "starting_structure": "a calculated one from the Alexandria database"}, "values": {"electronic_permittivity": 3.17, "refractive_index": 1.78, "principal_refractive_indices": [1.756, 1.756, 1.828], "birefringence": 0.071, "reflectance_below_the_gap": 0.079, "electronic_polarisability_Å3_per_formula_unit": 10.8, "electronic_permittivity_tensor": [[3.09, 0, 0], [0, 3.09, 0], [0, 0, 3.34]], "born_charges_e": [{"site": "Ag", "mean": 1.21, "tensor": [[1.21, 0.2, 0], [-0.2, 1.21, 0], [0, 0, 1.21]]}, {"site": "Mg", "mean": 2.23, "tensor": [[2.18, -0.46, 0], [0.46, 2.18, 0], [0, 0, 2.34]]}, {"site": "V", "mean": 3.72, "tensor": [[3.46, -0.21, 0], [0.21, 3.46, 0], [0, 0, 4.24]]}, {"site": "O", "mean": -1.79, "tensor": [[-1.5, 0.56, -0.84], [0.33, -1.92, 0.88], [-0.76, 1.04, -1.95]]}]}, "ground_state": {"method": "r²SCAN", "program": "dft", "energy_above_hull_meV_per_atom": 62, "magnetic_order": "none"}, "notes_on_the_results": {"notes": ["The remaining notes are on the crystal's structure and ground state.", "Another structure of this formula, one from the Materials Project in space group Pnma, lies 51 meV per atom below the crystal."]}, "run_times": {"this_property": ["HSE06 single point (7 atoms, 4×4×4 k-mesh): 14 s on 16 vCPUs (Intel Xeon).", "HSE06 DFPT permittivity and Born charges with their ground state (7 atoms, 4×4×4 k-mesh, further k-points of its own for the field's response): 16 s on 16 vCPUs (AMD EPYC).", "Together these used 8.0 vCPU-minutes."]}}